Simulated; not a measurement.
{"formula": "Cu2ZnSnSeS3", "space_group": "P1", "property": "spin–orbit splittings at the band edges", "method": {"name": "r²SCAN with spin–orbit coupling", "program": "dft", "known_error": "In our tests on 11 semiconductors with no atom heavier than tellurium, r²SCAN's split-off energies were typically 5% under the measured ones (in Carrier and Wei, arXiv:cond-mat/0403409), while its gaps are usually too narrow, and its spin splittings have had only one test against measurement (Sakano et al., arXiv:1205.3005)."}, "notes": ["The bands, and so the gap, were made self-consistent with spin–orbit coupling, with no atom moved.", "The remaining notes are on the crystal's structure and ground state.", "r²SCAN puts Cu's and Ag's filled d levels too high, so such a compound's gap is typically 0.6 to 1.1 eV too narrow, and can close."], "caution": "Some of these results are doubtful; see the notes after them.", "values": {"r²SCAN_gap_without_the_coupling_eV": 0.37, "r²SCAN_gap_with_the_coupling_eV": 0.37, "valence_top_at": "Γ", "conduction_bottom_at": "Γ", "valence_spin_splitting_meV": 0, "valence_spin_splitting_coefficient_α_eV_Å": 0.16, "conduction_spin_splitting_meV": 0, "conduction_spin_splitting_coefficient_α_eV_Å": 0.32}, "structure": {"cell": {"a": 5.484, "b": 5.479, "c": 6.722, "alpha": 114.16, "beta": 114.22, "gamma": 89.84}, "sites": [["Cu", "1a", 0, 0, 0], ["Cu", "1a", 0.2061, 0.736, 0.4715], ["Zn", "1a", 0.4732, 0.5179, 0.9916], ["Sn", "1a", 0.7311, 0.2601, 0.4845], ["Se", "1a", 0.5979, 0.1151, 0.7468], ["S", "1a", 0.1143, 0.6496, 0.7428], ["S", "1a", 0.3364, 0.3847, 0.2277], ["S", "1a", 0.8604, 0.8702, 0.2272]], "relaxed_in": "r²SCAN", "starting_structure": "a calculated one from the Materials Project"}, "ground_state": {"method": "r²SCAN", "program": "dft", "energy_above_hull_meV_per_atom": 13, "magnetic_order": "none"}, "notes_on_the_results": {"notes": ["r²SCAN's gap with the coupling, 0.37 eV, is well under HSE06's with spin–orbit coupling, 1.15, which can make the spin splittings many times too large.", "Without the coupling, the valence edge at Γ has three levels within 107 meV. With it, the second pair of levels there lies 71 meV lower than the first, and the third 109 meV lower. The closest fit to one threefold level has a split-off energy of 14 meV. That doesn't count as a value, since unrelated levels can fit so small an energy by chance.", "Without the coupling, the conduction edge isn't a threefold level that lies clear of the other bands, so it gets no split-off energy.", "Spins at the valence edge: the band's two branches lie within 1 meV of each other. Near Γ they part by 2αk, with a linear coefficient α of 0.16 eV Å roughly along [0 2 3] and next to nothing across it. The spins keep mostly to one axis, roughly along [3 −1 0]. Their component along it makes up 93% of their squared length, with each direction of k weighted by its splitting squared. By the same measure, Rashba's pattern makes up 33%.", "Spins at the conduction edge: the band's two branches lie within 1 meV of each other. Near Γ they part by 2αk, with a linear coefficient α of 0.32 eV Å roughly along [2 −3 −2], 0.27 roughly along [3 1 3], and next to nothing at right angles to both. The spins circle round the point at right angles to k, in Rashba's pattern. Their component along any one axis makes up at most 57% of their squared length, with each direction of k weighted by its splitting squared. By the same measure, Rashba's pattern makes up 90%."]}, "run_times": {"this_property": ["r²SCAN+SOC single point with band energies (8 atoms, 100 k-points, with a search for the band edges over many further k-points): 30 s on 16 vCPUs (AMD EPYC)."]}}